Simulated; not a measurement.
{"formula": "Y11Ir4In9", "space_group": "Cmmm", "property": "electric field gradients and quadrupole couplings", "method": {"name": "r²SCAN", "program": "dft", "known_error": "These runs use's own PAW data, which differ from the ground state's."}, "notes": ["The gradients are for atoms at rest. Vzz is the tensor's principal value of largest size. A coupling is the size of eQVzz/h, for the isotope's tabulated quadrupole moment Q (Stone, IAEA, INDC(NDS)-0833, 2021). A site's number counts its element's sites in the structure's order.", "Spin–orbit coupling is left out, which can move the gradients at and beside Ir and In. In our tests it moved some heavy elements' by next to nothing, and Bi's in Bi₂Se₃ by over half."], "caution": "Some of these results are doubtful; see the notes after them.", "values": {"sites": {"Y1": {"Vzz_1e21_V_per_m2": 4.16, "asymmetry": 0.92}, "Y2": {"Vzz_1e21_V_per_m2": 9.42, "asymmetry": 0.15}, "Y3": {"Vzz_1e21_V_per_m2": 1.88, "asymmetry": 0.57}, "Y4": {"Vzz_1e21_V_per_m2": 9.64, "asymmetry": 0.1}, "Y5": {"Vzz_1e21_V_per_m2": 5.04, "asymmetry": 0.62}, "Ir": {"Vzz_1e21_V_per_m2": 36.4, "asymmetry": 0.44, "Vzz_axis": "along c", "isotope": "191Ir", "quadrupole_coupling_size_MHz": 718, "highest_NQR_line_MHz": 370}, "In1": {"Vzz_1e21_V_per_m2": 8.03, "asymmetry": 0.14, "isotope": "115In", "quadrupole_coupling_size_MHz": 150, "highest_NQR_line_MHz": 24.9}, "In2": {"Vzz_1e21_V_per_m2": -7.91, "asymmetry": 0.79, "isotope": "115In", "quadrupole_coupling_size_MHz": 148, "highest_NQR_line_MHz": 23.3}, "In3": {"Vzz_1e21_V_per_m2": -8.69, "asymmetry": 0.56, "isotope": "115In", "quadrupole_coupling_size_MHz": 162, "highest_NQR_line_MHz": 26.3}}}, "structure": {"cell": {"a": 14.545, "b": 21.767, "c": 3.693}, "sites": [["Y", "2a", 0, 0, 0], ["Y", "4g", 0.3118, 0, 0], ["Y", "4i", 0, 0.1633, 0], ["Y", "4i", 0, 0.3753, 0], ["Y", "8p", 0.2463, 0.1689, 0], ["Ir", "8q", 0.1541, 0.3982, 0.5], ["In", "2c", 0.5, 0, 0.5], ["In", "8q", 0.1041, 0.2645, 0.5], ["In", "8q", 0.1464, 0.0709, 0.5]], "relaxed_in": "r²SCAN", "starting_structure": "a calculated one from the Alexandria database"}, "ground_state": {"method": "r²SCAN", "program": "dft", "energy_above_hull_meV_per_atom": 0, "magnetic_order": "none"}, "notes_on_the_results": {"notes": ["By Löwdin's projections in the DFT code, Ir's d orbitals hold 8.16 electrons, and dxy + dx²−y² − (dxz + dyz)/2 − dz² is +0.03, with z along the axis of Vzz. These counts move charge from anions to cations, so they compare only between sites with like neighbours, and to about 0.03 electron. A positive imbalance makes Vzz more positive, but uneven p orbitals, which aren't counted, often outweigh it.", "The gradient at Ir is less sure than the known error says.", "At Y1, Y2, Y3, Y4, Y5, In1, In2 and In3, a coarser mesh of k-points may change the gradient by up to a quarter, or by 0.04 × 10²¹ V/m² where it is small.", "Where the asymmetry is near 1, Vzz's sign and axis say little."]}, "run_times": {"this_property": ["r²SCAN single point with electric field gradients (24 atoms, 330 k-points): 40 s on 16 vCPUs (Intel Xeon).", "r²SCAN single point with electric field gradients on a coarser k-mesh as a check (24 atoms, 168 k-points): 2.4 min on 4 vCPUs (Intel Xeon).", "r²SCAN single point (24 atoms, 168 k-points): 35 s on 16 vCPUs (AMD EPYC).", "Together these used 30 vCPU-minutes."]}}